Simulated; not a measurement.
{"formula": "Ca2MnIr2", "space_group": "C2/c", "property": "magnetic ground state among collinear orders", "method": {"name": "r²SCAN", "program": "dft", "known_error": "On metals of V to Ni other than oxides and halides in our tests, it told rightly whether a magnet has a net moment or is an antiferromagnet in 82 of 96, made strong magnets' net moments 14% too large on average, and gave moments to 13 of 22 that have no magnetic order. Its competing phases and elements may have used any of our builds. Put on one zero, their energies agreed within 0.13 meV per atom in nine of ten, but about one magnetic run in fifty ended in another state."}, "notes": ["The moments are spins alone, and a site's is that within a sphere whose radius is about 0.4 of its atom's shortest bond.", "The values with spin–orbit coupling rest on a further run, with no atom moved and the spins started along c. All the others leave it out.", "Moments that are too large can reverse the polarisation's sign, as they do in iron.", "In our tests r²SCAN made most magnetic metals' net moments too large, a few by over half. A weak moment can be several times too large, and even a large one may not be real."], "caution": "Some of these results are doubtful; see the notes after them.", "values": {"magnetic_order": "ferrimagnetic", "kind_of_order_is_decided_in_this_method": true, "net_moment_μB_per_formula_unit": 0.29, "magnetisation_T": 0.032, "site_moments_μB": {"Ca": [0.05, -0.05], "Mn": [3.67, -3.6], "Ir": 0.12}, "spin_polarisation_at_fermi_level_percent": -34, "with_spin_orbit": {"sizes_of_spin_moments_μB": {"Mn": 3.62}, "net_spin_moment_μB_per_formula_unit": 0.3}, "without_it_on_the_same_k_points": {"sizes_of_spin_moments_μB": {"Mn": 3.64}, "net_spin_moment_μB_per_formula_unit": 0.29}, "list_of_orders": [{"order": "the ground state's order (spins opposed in all of the Mn–Mn pairs at 4.09 Å and none at 5.57 Å)", "energy_meV_per_magnetic_atom": -151}, {"order": "spins opposed in all of the Mn–Mn pairs at 4.09 Å and half at 5.57 Å", "energy_meV_per_magnetic_atom": -146}, {"order": "spins opposed in all of the Mn–Mn pairs at 4.09 Å and all at 5.57 Å", "energy_meV_per_magnetic_atom": -131}, {"order": "spins opposed in half of the Mn–Mn pairs at 4.09 Å and half at 5.57 Å", "energy_meV_per_magnetic_atom": -75}, {"order": "parallel spins", "energy_meV_per_magnetic_atom": 0}]}, "structure": {"cell": {"a": 9.603, "b": 5.714, "c": 7.775, "beta": 101.87}, "sites": [["Ca", "8f", 0.1493, 0.1335, 0.1471], ["Mn", "4e", 0, 0.5915, 0.25], ["Ir", "8f", 0.1336, 0.3576, 0.5032]], "relaxed_in": "r²SCAN", "starting_structure": "a calculated one from the Alexandria database"}, "ground_state": {"method": "r²SCAN", "program": "dft", "energy_above_hull_meV_per_atom": 0}, "notes_on_the_results": {"notes": ["By their coarse meshes of k-points, the list's energies can be several meV off.", "The polarisation is averaged over about 0.1 eV, and is negative since it favours the minority spin.", "Spins are opposed in all of the Mn–Mn pairs at 4.03 Å and in none at 5.59 Å.", "This is the lowest state found from ten collinear starts. The list's distances and energies, per Mn, are from rougher runs with fewer k-points, on the structure relaxed from parallel spins. With the two compared states relaxed and with the full k-points, this state lies 162 meV per Mn below parallel spins. The list leaves out further states, from −54 up."]}}